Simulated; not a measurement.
{"formula": "Sc3Ni20B6", "space_group": "Fm-3m", "property": "optical response and colour of a metal", "method": {"name": "r²SCAN", "program": "dft", "known_error": "In our tests on 21 metals, its reflectance near 633 nm missed the measured one by 4 percentage points in the median, but by 19 to 28 in copper, TiN and AuAl₂, and in an earlier test by 38 in VN."}, "notes": ["The spectrum is that of independent particles, without local fields or spin–orbit coupling. The free electrons' damping isn't calculated, but taken as 0.1 eV. The transitions between bands are smeared by 0.1 eV, and their lifetimes, which would smooth peaks and dips, are left out.", "A reflectance is a flat surface's at normal incidence, and the colour is that of its mirror reflection in daylight. They and ε are means over polarisations. The film is free-standing and has that mean ε, and the sunlight is AM1.5G. The sphere is far smaller than the wavelength, and a value for a range is a mean over photon energy. The dip is the lowest clear local minimum from 390 to 750 nm, and its place is only rough.", "The lowest plasmon is taken as the first energy at which ε₁ rises through zero with an ε₂ under 2, or under 5 if that zero is sharp. The strongest peak of energy loss can lie far higher. Over 8 eV ε₁ often grazes zero, so the plasmon can be many eV wide, and another zero could have counted. Its energy hasn't been tested against measurement."], "values": {"unscreened_plasma_energy_of_free_electrons_eV": 2.67, "lowest_plasmon_eV": 17.5, "interband_onset_eV": null, "reflectance_percent": {"450 nm": 47, "550 nm": 53, "633 nm": 58, "650 nm": 58}, "permittivity_at_633_nm": {"ε1": -3.2, "ε2": 23}, "dip_in_reflectance": {"wavelength_nm": 440, "reflectance_percent": 46}, "interband_ε2": {"0.5 eV": 82, "0.75 eV": 73, "1 eV": 40, "1.25 eV": 29, "1.5 eV": 29, "2 eV": 22, "3 eV": 15, "5 eV": 6.9}, "plasmonic_quality_−ε1/ε2_at_633_nm": 0.14, "colour_CIELAB": {"L*": 79, "a*": 1, "b*": 6, "C*": 7}, "sunlight_absorbed_by_an_opaque_piece_percent": 41, "daylight_through_a_10_nm_film_percent": 24, "absorption_of_a_small_sphere_in_water_um2_per_um3": {"400 to 700 nm": 15, "700 to 1350 nm": 4.8}, "mean_interband_ε2_from_800_to_2500_nm": 49}, "structure": {"cell": {"a": 10.541}, "sites": [["Sc", "4a", 0, 0, 0], ["Sc", "8c", 0.25, 0.25, 0.25], ["Ni", "32f", 0.3858, 0.3858, 0.3858], ["Ni", "48h", 0, 0.1717, 0.1717], ["B", "24e", 0.2677, 0, 0]], "relaxed_in": "r²SCAN", "starting_structure": "a calculated one from the Materials Project"}, "ground_state": {"method": "r²SCAN", "program": "dft", "energy_above_hull_meV_per_atom": 0, "magnetic_order": "none"}, "notes_on_the_results": {"notes": ["The mean ε₁ first rises through zero at 0.36 eV, but with an ε₂ of 111 that is too damped to count as a plasmon. The lowest zero that is sharp, or has little loss, is the plasmon at 17.50 eV.", "Up to 8 eV, the mean ε₂ of the transitions between bands has a local peak of 9.3 at 6.0 eV. It is already over 1 at 0.3 eV, the lowest energy that is looked at, so no onset is given. A clear window, in which it stays under 1 just above the plasmon, is looked for only where the plasmon lies under 5 eV.", "The absorption of a small sphere of it in water has no strong, clear peak between 0.5 and 5 eV, but rises to 70 μm² per μm³ by 5 eV. The sphere's plasmon needs ε₁ near −3.5 and a small ε₂."]}, "run_times": {"this_property": ["r²SCAN single point with independent-particle optics (29 atoms, 6×6×6 k-mesh, 214 empty bands): 25 min on 16 vCPUs (AMD EPYC)."]}}